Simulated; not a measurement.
{"formula": "Pb2PdBr6", "space_group": "P2_1/c", "property": "lattice thermal conductivity", "of": {"temperature_K": 300}, "method": {"name": "the phonons' Boltzmann equation with three-phonon, four-phonon and isotope scattering, and wave-like tunnelling between branches, on forces from r²SCAN+rVV10", "program": "The DFT code, phono3py 4.13 and FourPhonon 1.3, with our own scripts for the force constants", "known_error": "In our test of r²SCAN near 300 K on 7 crystals with such strongly damped phonons, it was typically a factor of 1.4 from the measured value, and mostly too low."}, "notes": ["The crystal is taken as perfectly ordered, and any mixing of its elements on one kind of site, as in a solid solution, would usually lower the conductivity, and greatly if their masses differ widely.", "The conductivity is a mean over directions, for the perfect lattice as it is at 0 K, whether or not that survives to this temperature.", "The force constants were fitted to the forces in 78 randomly displaced supercells, with Born charges found by perturbation theory with r²SCAN.", "The strongest bonds set the cubic forces' share, which says little of a loosely held atom.", "The carriers' medians are weighted by the heat that each mode carries, and that of the free path needn't be the product of the other two. These medians follow whichever modes still carry the heat, so more scattering can raise them.", "Branches are counted from the lowest at each wavevector.", "The phonons' mesh has 441 wavevectors, and a listed mode's share of the heat is that of all its equivalent wavevectors together. The modes nearest Γ also stand for the longer waves that the mesh misses, so their shares, and those of the lowest frequencies, depend on the mesh.", "Tunnelling between branches is in the conductivity, and is left out of the shares of the heat and of the medians.", "An element's sites are numbered in the order in which the structure lists them.", "Wavevectors q are in the reciprocal axes of the conventional cell.", "The vibrations are calculated without spin–orbit coupling, which can shift them with such heavy atoms.", "The remaining notes are on the crystal's structure and ground state.", "In our tests on compounds of Rh, Ir, Pd, Pt or Au with oxygen or a halogen, the gap in r²SCAN+rVV10 was typically 30 to 50% narrower than HSE06's, which may itself be too wide."], "caution": "Some of these results are doubtful; see the notes after them.", "values": {"conductivity_W_per_m_K": 0.41, "conductivity_by_axis_W_per_m_K": {"a": 0.43, "b": 0.4, "c": 0.4}, "isotopically_pure_conductivity_W_per_m_K": 0.41, "conductivity_in_100_nm_grains_W_per_m_K": 0.36, "conductivity_by_axis_within_one_100_nm_grain_W_per_m_K": {"a": 0.38, "b": 0.35, "c": 0.36}, "frequency_below_which_heat_is_carried_in_100_nm_grains_cm-1": {"50%": 20, "90%": 65}, "percent_of_heat_by_the_lowest_three_branches_in_100_nm_grains": 69, "lattice_thermal_diffusivity_mm2_per_s": 0.3, "isochoric_heat_capacity_MJ_per_m3_K": 1.39, "heat_carriers": {"median_free_path_nm": 12, "median_speed_km_per_s": 1.3, "median_lifetime_ps": 8.4, "percent_of_heat_capacity_that_carries_half_the_heat": 0.46}, "frequency_below_which_heat_is_carried_cm-1": {"50%": 19, "90%": 58}, "percent_of_heat_by_frequency_cm-1": {"0 to 10": 17, "10 to 20": 39, "20 to 30": 20, "30 to 40": 7, "40 to 50": 5, "50 to 60": 3, "60 to 70": 2, "70 to 80": 2, "80 to 90": 1, "over 90": 4}, "percent_of_heat_by_branch": {"1": 29, "2": 22, "3": 23, "4": 2, "5": 2, "6": 2, "7 to 54": 20}, "modes_that_carry_the_most_heat": [{"branch": 3, "at": "q = (0, 1/9, 0)", "equivalent_wavevectors": 2, "frequency_cm-1": 13, "speed_km_per_s": 2.3, "lifetime_ps": 26, "percent_of_heat": 3.6}, {"branch": 3, "at": "q = (1/7, 0, 0)", "equivalent_wavevectors": 2, "frequency_cm-1": 13, "speed_km_per_s": 2.5, "lifetime_ps": 25, "percent_of_heat": 3.4}, {"branch": 3, "at": "q = (0, 0, 1/7)", "equivalent_wavevectors": 2, "frequency_cm-1": 14, "speed_km_per_s": 2.4, "lifetime_ps": 20, "percent_of_heat": 3.1}, {"branch": 1, "at": "q = (0, 1/9, 0)", "equivalent_wavevectors": 2, "frequency_cm-1": 8, "speed_km_per_s": 1.4, "lifetime_ps": 51, "percent_of_heat": 2.7}, {"branch": 3, "at": "q = (1/7, 1/9, 0)", "equivalent_wavevectors": 4, "frequency_cm-1": 19, "speed_km_per_s": 2.4, "lifetime_ps": 10, "percent_of_heat": 2.5}, {"branch": 3, "at": "q = (0, 1/9, 1/7)", "equivalent_wavevectors": 4, "frequency_cm-1": 22, "speed_km_per_s": 2.5, "lifetime_ps": 8.4, "percent_of_heat": 2.3}, {"branch": 1, "at": "q = (1/7, 1/9, 0)", "equivalent_wavevectors": 4, "frequency_cm-1": 10, "speed_km_per_s": 1.3, "lifetime_ps": 29, "percent_of_heat": 2.0}, {"branch": 2, "at": "q = (1/7, 0, 0)", "equivalent_wavevectors": 2, "frequency_cm-1": 8, "speed_km_per_s": 1.6, "lifetime_ps": 36, "percent_of_heat": 2.0}], "heat_capacity_weighted_anharmonic_linewidth_percent_of_frequency": 7.1, "cubic_forces_at_classical_thermal_displacements_percent_of_harmonic": 23, "four_phonon_percent_of_heat_carrying_phonons_scattering": 15, "tunnelling_percent_of_conductivity": 36}, "structure": {"cell": {"a": 9.493, "b": 6.612, "c": 8.338, "beta": 90.5}, "sites": [["Pb", "4e", 0.2771, 0.0459, 0.6174], ["Pd", "2a", 0, 0, 0], ["Br", "4e", 0.0537, 0.193, 0.3453], ["Br", "4e", 0.2452, 0.6156, 0.4737], ["Br", "4e", 0.4418, 0.1466, 0.327]], "relaxed_in": "r²SCAN+rVV10", "starting_structure": "a calculated one from the Materials Project"}, "ground_state": {"method": "r²SCAN+rVV10", "program": "dft", "energy_above_hull_meV_per_atom": 1, "magnetic_order": "none"}, "notes_on_the_results": {"notes": ["The conductivity would be 12% higher without four-phonon scattering, and unchanged in the relaxation-time approximation.", "Our own correction for the longest sound waves, which phono3py's mesh samples poorly, gives 11% of the conductivity.", "The grains' walls are taken to scatter every phonon. The conductivity in grains includes 0.15 W/(m K) of tunnelling, which was calculated again with the walls' scattering added to the modes' widths. The values by axis within one grain include tunnelling.", "Tunnelling isn't calculated again for the mean values without four-phonon scattering and with one isotope of each element, but is held at 0.15 W/(m K).", "By the fitted force constants, the lowest optical mode at Γ is 30 cm⁻¹, with 93% of its kinetic energy on Pb; and the lowest mode of the waves that double the cell, at q = (1/2, 0, 0), is 23 cm⁻¹, moving the atoms mostly along c, with 67% of its kinetic energy on Pb and 33% on Br (18% on Br3 and 13% on Br2). Under 40 cm⁻¹ the fit can be off by tens of cm⁻¹, and can hide a weak instability. A mode can be low because its atoms are heavy, so these shares needn't show which atom is held most loosely.", "At 300 K its phonons are strongly damped. Heat then also shifts their frequencies, which is left out, and can change the value by a third or more.", "A separate calculation of its harmonic spectrum, by frozen waves, found no imaginary mode at its own wavevectors."]}, "run_times": {"this_property": ["Drawing of randomly displaced supercells: 2 s on 4 vCPUs (AMD EPYC).", "r²SCAN+rVV10 single point, 82 runs: from 7 s (54 atoms, 4 k-points) to 92 s (90 atoms, 6 k-points) on 16 vCPUs, summing to 46 min.", "r²SCAN DFPT permittivity and Born charges with their ground state (18 atoms, 48 k-points, further k-points of its own for the field's response): 72 s on 16 vCPUs (Intel Xeon).", "phono3py and FourPhonon, phonon Boltzmann transport with three-phonon scattering and randomly sampled four-phonon processes, after a fit of force constants to given forces (18 atoms, 441 three-phonon q-points): 7.1 min on 16 vCPUs (AMD EPYC).", "Together these used 15 vCPU-hours."]}}